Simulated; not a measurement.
{"formula": "CeRhPb", "space_group": "P-62m", "property": "orbital make-up of the electronic states", "method": {"name": "r²SCAN, with Löwdin's projections of the states", "program": "our DFT code", "known_error": "In our tests on 61 crystals, our DFT code and VASP agreed within 0.05 eV on a centre and 1 point on a share nine times in ten, but another choice of orbitals often changes a share by 10 to 60% of itself, and typically moves a centre by 0.1 eV, or by 0.3 for an early metal's d and 0.7 for a metal's p."}, "notes": ["Our DFT code projects the states on free atoms' orbitals, made orthogonal by Löwdin's method, and our own script averages over energy, so counts and shares are approximate.", "A shell's centre is the mean energy of the middle 80% of its filled states, over all its element's atoms, and its marks are the means around their 10% and 90% points. Its count includes its share of the bonds, so a formally empty shell has one too.", "Energies are from the Fermi level, and states are counted down to −12 eV, or −17 for Ce 5d, Pb 6s and Pb 6p. A shell may have gaps between its marks, so its centre is a mean and needn't be a level. Weight in a distant band can pull a mark far out, and the centre too.", "Densities of states are of both spins, and are converged to about 5%, except beside narrow peaks and in dips. Those at the Fermi level are averaged over about 0.1 eV, so beside a steep edge they take in its tail.", "The rest of the states lies in shells that aren't named, such as most elements' outer s, or in no orbital, as between the atoms. Most metals' empty p shells aren't projected on, so their neighbours' counts and shares take in part of that weight.", "The d shell of Ce is wide enough to take in part of the neighbours' states, so its weight in the filled states and at the Fermi level can be too high.", "These states are calculated without spin–orbit coupling, which would split Ce 4f and Pb 6p.", "The remaining notes are on the crystal's structure and ground state.", "r²SCAN leaves the 4f electron of trivalent Ce at the Fermi level, which can make an insulator a metal. A partly filled 4f shell has several states in r²SCAN, and a calculation can end in one that is up to 0.1 eV per atom above the lowest.", "r²SCAN can give a metal moments that are too large, or that the real one lacks, and can choose the wrong order."], "caution": "The crystal's structure or ground state is in some doubt; see the notes after the results.", "structure": {"cell": {"a": 7.748, "c": 3.991}, "sites": [["Ce", "3f", 0.411, 0, 0], ["Rh", "1a", 0, 0, 0], ["Rh", "2d", "1/3", "2/3", 0.5], ["Pb", "3g", 0.7417, 0, 0.5]], "relaxed_in": "r²SCAN", "starting_structure": "a calculated one from the Materials Project"}, "values": {"filled_shells": {"Ce 5d": {"electrons_per_atom": 2.2, "centre_eV": -2.17, "lower_mark_eV": -6.0, "upper_mark_eV": -0.3}, "Ce 4f": {"electrons_per_atom": 1.1, "centre_eV": -0.34, "lower_mark_eV": -2.0, "upper_mark_eV": 0.0}, "Rh 4d": {"electrons_per_atom": 8.4, "centre_eV": -2.16, "lower_mark_eV": -3.3, "upper_mark_eV": -1.1}, "Pb 6s": {"electrons_per_atom": 1.4, "centre_eV": -8.88, "lower_mark_eV": -9.9, "upper_mark_eV": -5.8}, "Pb 6p": {"electrons_per_atom": 2.5, "centre_eV": -2.43, "lower_mark_eV": -4.2, "upper_mark_eV": -0.4}}, "states_at_the_fermi_level_per_eV_per_atom": 1.63, "mean_states_per_eV_per_atom_in_ranges_from_the_fermi_level": {"−1.5 to 0 eV": 0.95, "−0.3 to 0 eV": 1.57, "0 to 0.3 eV": 0.77, "0 to 1.5 eV": 2.18}, "shares_at_the_fermi_level_percent": {"Ce 4f": 70, "Pb 6p": 10, "Ce 5d": 10, "Rh 4d": 7, "the rest": 2}, "states_at_the_fermi_level_per_eV_per_atom_of_its_element": {"Ce 5d": 0.48, "Ce 4f": 3.42, "Rh 4d": 0.36, "Pb 6s": 0.017, "Pb 6p": 0.51}}, "ground_state": {"method": "r²SCAN", "program": "our DFT code", "energy_above_hull_meV_per_atom": 0, "magnetic_order": "antiferromagnetic", "kind_of_order_is_decided_in_this_method": false}, "notes_on_the_results": {"notes": ["Within 1.5 eV of the Fermi level the density of states, per eV and atom and averaged over about 0.1 eV, is highest (6.79) at +1.45 eV. Within 1.5 eV of the Fermi level it is lowest (0.28) at +0.45 eV.", "The remaining notes are on the crystal's structure and ground state.", "Learned potentials relaxed some other structures of this formula and put them higher, and DFT didn't calculate them, so one may still be lower.", "The magnetic order is undecided, since the lowest states are too close to rank with confidence."]}, "run_times": {"this_property": ["Our DFT code, r²SCAN single point with density of states (18 atoms, 135 k-points, 765-point k-mesh for the density of states, spin-polarised): 10 min on 16 vCPUs (AMD EPYC)."]}}